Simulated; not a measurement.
{"formula": "Gd2MgTiO6", "space_group": "P2_1/c", "property": "orbital make-up of the electronic states", "method": {"name": "r²SCAN, with Löwdin's projections of the states", "program": "our DFT code", "known_error": "In our tests on 61 crystals, our DFT code and VASP agreed within 0.05 eV on a centre and 1 point on a share nine times in ten, but another choice of orbitals often changes a share by 10 to 60% of itself, and typically moves a centre by 0.1 eV, or by 0.3 for an early metal's d and 0.7 for a metal's p."}, "notes": ["Our DFT code projects the states on free atoms' orbitals, made orthogonal by Löwdin's method, and our own script averages over energy, so counts and shares are approximate.", "A shell's centre is the mean energy of the middle 80% of its filled states, over all its element's atoms, and its marks are the means around their 10% and 90% points. Its count includes its share of the bonds, so a formally empty shell has one too.", "What a shell has below the lowest energy that is counted, as in the 2s bands of N, O and F, is left out, so its count can be short.", "r²SCAN puts Gd's filled 4f states about 3 eV too high, and its empty ones too low.", "Energies are from the valence-band top, and states are counted down to −12 eV. A shell may have gaps between its marks, so its centre is a mean and needn't be a level. Weight in a distant band can pull a mark far out, and the centre too.", "The shares of the highest filled and the lowest empty state are means over any states that are degenerate with them. Those within 0.3 eV can differ, since a flatter band nearby can outweigh that state.", "The rest of the states lies in shells that aren't named, such as most elements' outer s, or in no orbital, as between the atoms. Most metals' empty p shells aren't projected on, so their neighbours' counts and shares take in part of that weight.", "The d shell of Gd is wide enough to take in part of the neighbours' states, so its weight in the filled states can be too high.", "These states are calculated without spin–orbit coupling, which would split Gd 4f.", "The remaining notes are on the crystal's structure and ground state.", "In a wide-gap oxide of Ti, V, Nb, Ta, Mo or W, the gap in r²SCAN is typically 0 to 15% below the measured edge of absorption, by our tests.", "r²SCAN can choose the wrong magnetic order, or give one to a crystal that really has none."], "values": {"filled_shells": {"Gd 5d": {"electrons_per_atom": 1.2, "centre_eV": -2.45, "lower_mark_eV": -3.8, "upper_mark_eV": -0.8}, "Gd 4f": {"electrons_per_atom": 7.1, "centre_eV": -2.17, "lower_mark_eV": -2.6, "upper_mark_eV": -1.5}, "Ti 3d": {"electrons_per_atom": 1.9, "centre_eV": -2.87, "lower_mark_eV": -3.9, "upper_mark_eV": -1.5}, "O 2p": {"electrons_per_atom": 5.0, "centre_eV": -1.82, "lower_mark_eV": -3.6, "upper_mark_eV": -0.3}}, "shares_within_0.3_eV_of_the_valence_band_top_percent": {"O 2p": 92, "Gd 4f": 3, "Gd 5d": 2, "Ti 3d": 1, "the rest": 2}, "shares_within_0.3_eV_of_the_conduction_band_bottom_percent": {"Ti 3d": 73, "O 2p": 13, "Gd 4f": 6, "Gd 5d": 6, "the rest": 3}, "shares_of_the_highest_filled_state_percent": {"O 2p": 96, "Gd 5d": 1, "Gd 4f": 1, "the rest": 2}, "shares_of_the_lowest_empty_state_percent": {"Ti 3d": 70, "Gd 5d": 13, "O 2p": 11, "Gd 4f": 3, "the rest": 3}}, "structure": {"cell": {"a": 5.354, "b": 5.606, "c": 9.35, "beta": 124.75}, "sites": [["Gd", "4e", 0.2332, 0.0617, 0.7487], ["Mg", "2a", 0, 0, 0], ["Ti", "2d", 0.5, 0, 0.5], ["O", "4e", 0.1529, 0.1915, 0.4482], ["O", "4e", 0.2543, 0.707, 0.4436], ["O", "4e", 0.3605, 0.0359, 0.2566]], "relaxed_in": "r²SCAN", "starting_structure": "a calculated one from the Open Quantum Materials Database"}, "ground_state": {"method": "r²SCAN", "program": "our DFT code", "energy_above_hull_meV_per_atom": 0, "magnetic_order": "antiferromagnetic"}, "run_times": {"this_property": ["Our DFT code, r²SCAN single point with density of states (20 atoms, 100 k-points, 880-point k-mesh for the density of states, spin-polarised): 8.8 min on 16 vCPUs (Intel Xeon)."]}}